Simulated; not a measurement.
{"formula": "Ti5Zn2Sn", "space_group": "I4/mmm", "property": "electric field gradients and quadrupole couplings", "method": {"name": "r²SCAN", "program": "dft", "known_error": "In our tests on 74 crystals, none a known magnet or with a U, 83 quadrupole couplings lay typically 10% from the measured ones, but small ones can be far off, and in four salts with nearly degenerate d orbitals Fe's Mössbauer splittings were mostly 1.6 to 3 times too large."}, "notes": ["The gradients are for atoms at rest. Vzz is the tensor's principal value of largest size. A coupling is the size of eQVzz/h, for the isotope's tabulated quadrupole moment Q (Stone, IAEA, INDC(NDS)-0833, 2021). A site's number counts its element's sites in the structure's order.", "Spin–orbit coupling is left out, which can move the gradients at and beside Sn. In our tests it moved some heavy elements' by next to nothing, and Bi's in Bi₂Se₃ by over half.", "The gradients are those of the magnetic state, whose order, uneven filling of the orbitals or slight distortion can give a site a gradient or an asymmetry that the structure's symmetry forbids. Where it makes a site's atoms differ, the largest is given. An NQR line leaves out the hyperfine field of that order, which would split it.", "The remaining notes are on the crystal's structure and ground state.", "r²SCAN can give a metal moments that are too large, or that the real one lacks, and can choose the wrong order."], "caution": "Some of these results are doubtful; see the notes after them.", "values": {"sites": {"Ti1": {"Vzz_1e21_V_per_m2": -7.82, "asymmetry": 0.0, "isotope": "49Ti", "quadrupole_coupling_size_MHz": 46.7, "highest_NQR_line_MHz": 10.0}, "Ti2": {"Vzz_1e21_V_per_m2": -3.02, "asymmetry": 0.04, "isotope": "49Ti", "quadrupole_coupling_size_MHz": 18.0, "highest_NQR_line_MHz": 3.86}, "Zn": {"Vzz_1e21_V_per_m2": -4.83, "asymmetry": 0.0, "Vzz_axis": "along c", "isotope": "67Zn", "quadrupole_coupling_size_MHz": 14.2, "highest_NQR_line_MHz": 4.27}, "Sn": {"Vzz_1e21_V_per_m2": 2.06, "asymmetry": 0.0}}}, "structure": {"cell": {"a": 4.043, "c": 16.431}, "sites": [["Ti", "2a", 0, 0, 0], ["Ti", "8g", 0, 0.5, 0.1342], ["Zn", "4e", 0, 0, 0.2498], ["Sn", "2b", 0, 0, 0.5]], "relaxed_in": "r²SCAN", "starting_structure": "a calculated one from the Alexandria database"}, "ground_state": {"method": "r²SCAN", "program": "dft", "energy_above_hull_meV_per_atom": 25, "magnetic_order": "ferrimagnetic", "kind_of_order_is_decided_in_this_method": false}, "notes_on_the_results": {"notes": ["At Ti1, Ti2 and Sn, a coarser mesh of k-points may change the gradient by up to a quarter, or by 0.04 × 10²¹ V/m² where it is small.", "The remaining notes are on the crystal's structure and ground state.", "The magnetic order is undecided, since the lowest states are too close to rank with confidence."]}, "run_times": {"this_property": ["r²SCAN single point with electric field gradients, 2 runs (8 atoms, spin-polarised): 42 s (1,600 k-points) and 55 s (3,087 k-points) on 16 vCPUs (AMD EPYC)."]}}